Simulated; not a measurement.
{"formula": "Mg2ZnGa3", "space_group": "Fmmm", "property": "Bader charges", "method": {"name": "r²SCAN, with Bader's analysis of the density", "program": "our DFT code", "known_error": "In our tests on over 100 crystals, our DFT code's and VASP's mean charges of an element differed by 0.01 e in the median, and by about 0.3 e at most, in perchlorates, where our DFT code's match a calculation with all the electrons."}, "notes": ["A Bader charge is not an oxidation state: in a salt it's usually smaller, and in an alloy it also counts how the atoms share the space.", "Our own script averages the atoms' charges, and gives any maximum of the density on a bond between two like atoms of a non-metal or metalloid to those atoms.", "Electrons between the atoms, as in an electride, count as an atom's unless the density has a maximum there."], "caution": "The crystal's structure or ground state is in some doubt; see the notes after the results.", "values": {"mean_charges_e": {"Mg": 1.58, "Zn": -0.61, "Ga": -0.85}, "mean_basin_volumes_Å3": {"Mg": 6.7, "Zn": 21.1, "Ga": 24.3}}, "structure": {"cell": {"a": 6.643, "b": 8.604, "c": 15.047}, "sites": [["Mg", "8f", 0.25, 0.25, 0.25], ["Mg", "8g", 0.2481, 0, 0], ["Zn", "8i", 0, 0, 0.1667], ["Ga", "8i", 0, 0, 0.3313], ["Ga", "16m", 0, 0.2492, 0.0838]], "relaxed_in": "r²SCAN", "starting_structure": "a calculated one from the Alexandria database"}, "ground_state": {"method": "r²SCAN", "program": "our DFT code", "energy_above_hull_meV_per_atom": 57, "magnetic_order": "none"}, "repeats": [{"of": "Bader's analysis", "report": ["The program critic2 divided VASP's r²SCAN density of our DFT code's structure among the atoms by Bader's method.", "Bader charges, in e, as each element's mean: Mg +1.54, Zn −0.58 and Ga −0.83."]}], "notes_on_the_results": {"notes": ["The remaining notes are on the crystal's structure and ground state.", "Another structure of this formula, one built by analogy with a form of Ca₂ZnGa₃, in space group Cm, lies 15 meV per atom below the crystal."]}, "run_times": {"this_property": ["Our DFT code, r²SCAN single point with Bader charges (12 atoms, 504 k-points): 15 s on 16 vCPUs (AMD EPYC)."]}}